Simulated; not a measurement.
{"formula": "Ti2Pd2AlSb", "space_group": "I-42d", "property": "point defect", "of": {"defect": "As on Sb's site"}, "method": {"name": "HSE06 supercell at one k-point, with the atoms held where r²SCAN left them after a search in PBEsol, and corrected for its size", "program": "VASP 6.6.1, with our DFT code for the band gap and the permittivities, and pydefect 0.10.1 for the correction"}, "notes": ["Charges from +2 to −2 were calculated, in a supercell of 60 atoms whose images lie 11.4 Å apart. There, at one mean-value k-point, away from Γ, VASP relaxed 15 defect structures with PBEsol, and then, with r²SCAN, the best at each charge that the defect held. A relaxation stops, often at its first step in the second functional, once it is predicted to gain under 4 meV more in the first or 8 meV in the second, and that gain is counted. One that runs out of steps may have up to 50 meV left. The size correction (after Kumagai and Oba) uses a static permittivity of 27 to 28 by axis.", "An electron that might trap itself beside it wasn't sought. Only the nearest neighbours are listed, so longer bonds may be left out.", "The remaining notes are on the crystal's structure and ground state.", "In an intermetallic compound, boride, carbide or silicide of a transition metal, the gap in r²SCAN can be too wide as well as too narrow."], "structure": {"cell": {"a": 6.075, "c": 12.145}, "sites": [["Ti", "8c", 0, 0, 0.2448], ["Pd", "8d", 0.2383, 0.25, 0.125], ["Al", "4a", 0, 0, 0], ["Sb", "4b", 0, 0, 0.5]], "relaxed_in": "r²SCAN", "starting_structure": "a calculated one from the Open Quantum Materials Database"}, "values": {"host_band_gap_eV": 0.86, "stable_charges": [0], "transition_levels": []}, "ground_state": {"method": "r²SCAN", "program": "our DFT code", "energy_above_hull_meV_per_atom": 59, "magnetic_order": "none"}, "notes_on_the_results": {"notes": ["VASP then ran HSE06 on one of the defect's structures and on the perfect cell, with the atoms held. Those are the states that were stable in r²SCAN or might become so, and the hybrid hasn't tested any other charge. The valence-band top is the perfect cell's highest level, moved by r²SCAN's step from its k-point to the true top, and the gap of 0.9 eV is HSE06's by our DFT code. These values leave out spin–orbit coupling, which narrows the ground state's gap by 0.03 eV.", "The defect is neutral at every Fermi level, with no level found in the gap. No positive state was found to be stable in the gap. No negative state was found to be stable in the gap.", "Counting from the valence-band top, the study from r²SCAN's energies, in the same gap, has no level in the gap.", "At a charge of 0, it has 4 Pd at 2.61 Å and 6 Ti at 3.00 to 3.07 Å, where Sb had 4 Pd at 2.67 Å and 6 Ti at 3.04 to 3.10 Å."], "on_the_method": {"known_error": "This sort of defect wasn't checked systematically, but donors' levels deeper than 0.1 eV were 0.3 eV from measured ones on average, and anion vacancies' 0.5 eV."}}, "run_times": {"this_property": ["Our DFT code, r²SCAN single point (12 atoms, 75 k-points): 6 s on 4 vCPUs (AMD EPYC).", "Our DFT code, HSE06 single point with band energies (12 atoms, 75 k-points, bands at 2 k-points): 3.9 min on 16 vCPUs (Intel Xeon).", "Our DFT code, r²SCAN single point with band energies (12 atoms, 75 k-points, bands at 4 k-points): 15 s on 4 vCPUs (Intel Xeon).", "Our DFT code, r²SCAN DFPT Γ-point phonons, permittivity and Born charges with their ground state (12 atoms, 200 k-points, further k-points of its own for the field's response): 2.5 min on 16 vCPUs (Intel Xeon).", "pydefect, finite-size charge corrections, 12 runs: 2 s each on 4 vCPUs (AMD EPYC), summing to 24 s.", "Its runs, timed or not, include those on the perfect crystal, and the semilocal search for the defect's structures."]}}